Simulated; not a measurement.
{"formula": "Tl2PdF8", "space_group": "C2/m", "property": "magnetic ordering temperature, exchange couplings and magnons", "method": {"name": "r²SCAN fit to collinear orders' energies, with a classical Monte Carlo", "program": "The DFT code and UppASD 6.0.2", "known_error": "On insulators in our tests, it came within a quarter of the measured ordering temperature for 8 of 17, and was mostly too high."}, "notes": ["The couplings are from the energies of collinear orders, with the relaxed crystal held. 10 runs were made, in cells of up to 22 atoms. The k-meshes have 60 to 72 points.", "They are fitted to E = −Σ J e·e over pairs of unit vectors, so a positive J favours parallel spins. There are 5 couplings, out to 8.6 Å, which take in those of longer bonds. The fit has no separate term for one bond within that reach, at 8.48 Å, so its coupling is either missing or taken in by others. They have as many terms as there are energies, so nothing tests the fit.", "The magnons are from linear spin-wave theory without anisotropy.", "The Curie–Weiss temperature is much rougher than an ordering temperature, and can have the wrong sign where couplings compete.", "A coupling's neighbours are the number of such pairs that an atom of its first site has, on average.", "With the same couplings, quantum spins S would have mean-field and Curie–Weiss temperatures (S + 1)/S times as large as these classical ones.", "The values leave out spin–orbit coupling.", "The remaining notes are on the crystal's structure and ground state.", "r²SCAN can choose the wrong magnetic order, or give one to a crystal that really has none."], "caution": "The crystal's structure or ground state is in some doubt; see the notes after the results.", "structure": {"cell": {"a": 9.336, "b": 6.949, "c": 5.027, "beta": 105.8}, "sites": [["Tl", "4i", 0.3248, 0, 0.5775], ["Pd", "2a", 0, 0, 0], ["F", "4i", 0.1381, 0, 0.7344], ["F", "4i", 0.4328, 0, 0.235], ["F", "8j", 0.1555, 0.1972, 0.263]], "relaxed_in": "r²SCAN", "starting_structure": "a calculated one from the Alexandria database"}, "values": {"neel_temperature_K": 77, "mean_field_temperature_K": 115, "curie_weiss_temperature_K": -127, "model_keeps_the_order": true, "magnon_bandwidth_meV": 31, "fastest_magnon_speed_km_per_s": 21, "slowest_magnon_speed_km_per_s": 7.1, "mean_spins_with_what_they_induce_μB": {"Pd": 2.0}, "chief_couplings": [{"pair": "Pd–Pd", "distance_Å": 5.03, "neighbours": 2, "spins": "parallel", "J_meV": -0.46}, {"pair": "Pd–Pd", "distance_Å": 5.82, "neighbours": 4, "spins": "opposed", "J_meV": -6.66}, {"pair": "Pd–Pd", "distance_Å": 6.81, "neighbours": 4, "spins": "opposed", "J_meV": -1.17}, {"pair": "Pd–Pd", "distance_Å": 6.95, "neighbours": 2, "spins": "parallel", "J_meV": -0.13}, {"pair": "Pd–Pd", "distance_Å": 8.58, "neighbours": 4, "spins": "parallel", "J_meV": -0.07}]}, "ground_state": {"method": "r²SCAN", "program": "dft", "energy_above_hull_meV_per_atom": 30, "magnetic_order": "antiferromagnetic"}, "notes_on_the_results": {"notes": ["All of one atom's couplings add up to: Pd +29.8 meV. In such a sum each counts as positive where it favours this order. In the model, parallel spins lie 31 meV per spin above this order, with the structure held.", "In the model this order is stable against every small turn, so no spiral, canting or other order lies lower.", "The remaining notes are on the crystal's structure and ground state.", "Without a U, the gap in r²SCAN of a compound with moments on an open d shell can be several times too narrow."]}, "run_times": {"this_property": ["r²SCAN single point, 10 runs (22 atoms, spin-polarised): from 5 s (60 k-points) to 20 s (72 k-points) on 16 vCPUs, summing to 2.2 min.", "UppASD, classical Heisenberg Monte Carlo temperature scan with the model's ground state and spin waves (2 spins and 16 couplings per cell, supercells of some thousands of spins): 14 s on 16 vCPUs (Intel Xeon).", "Together these used 39 vCPU-minutes."]}}